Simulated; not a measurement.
{"formula": "LuRuB4", "space_group": "Pbam", "property": "relaxed structure and formation energy", "method": {"name": "r²SCAN", "program": "dft", "known_error": "On alloys and other crystals with few anions or none in our tests, it missed measured formation enthalpies by 0.05 eV per atom and volumes by 1.5% on average. Its competing phases and elements may have used one too. Put on one zero, their energies agreed within 0.13 meV per atom in nine of ten, but about one magnetic run in fifty ended in another state."}, "notes": ["A learned potential took the relaxation's first steps, and DFT finished it. No distortion of lower symmetry was looked for, except any that an order of spins or orbitals brings, so the crystal may be unstable against one.", "The hull is built from a list of measured and predicted phases of these elements, in the same method. Most of those were relaxed by a learned potential and then loosely by DFT, which in a few left the potential's cell as it was.", "In our tests the cohesive energies of 22 transition metals missed by 0.4 eV per atom on average, and a compound carries its elements' errors in proportion.", "The states at the Fermi level are averaged over about 0.1 eV.", "A label such as B1 counts that element's sites, in the structure's order.", "The formation energy is relative to hcp Lu (ferromagnetic in r²SCAN, unlike the real metal; the moments lower it by about 25 meV per atom), hcp Ru and α-rhombohedral B.", "Our list of phases has no other structure of this formula, so none was compared."], "values": {"formation_energy_eV_per_atom": -0.696, "energy_above_hull_meV_per_atom": 0, "cohesive_energy_eV_per_atom": 6.59, "band_gap_eV": 0.0, "states_at_fermi_level_per_eV_per_atom": 0.14, "unenhanced_sommerfeld_coefficient_mJ_per_K2_per_mol_of_atoms": 0.33, "density_g_per_cm3": 9.02, "volume_Å3_per_atom": 9.79, "magnetic_order": "none", "dimensions_of_bonding": 3, "is_polar": false, "nearest_neighbours_Å": {"B–B": 1.72, "Ru–B": 2.23, "Lu–B": 2.59}, "neighbours": {"Lu": "14 B at 2.59 to 2.74 Å, 4 Ru at 2.93 to 3.09 Å and 2 Lu at 3.50 Å", "Ru": "10 B at 2.23 to 2.38 Å, 1 Ru at 2.70 Å and 4 Lu at 2.93 to 3.09 Å", "B1": "3 B (1 at 1.74, 1 at 1.76 and 1 at 1.86 Å), 2 Ru at 2.30 Å and 4 Lu (2 at 2.66 and 2 at 2.74 Å)", "B2": "3 B (1 at 1.72, 1 at 1.73 and 1 at 1.74 Å), 4 Ru (2 at 2.36 and 2 at 2.38 Å) and 2 Lu at 2.59 Å", "B3": "3 B (2 at 1.73 and 1 at 1.83 Å), 2 Ru at 2.31 Å and 4 Lu (2 at 2.69 and 2 at 2.71 Å)", "B4": "3 B (1 at 1.76, 1 at 1.83 and 1 at 1.86 Å), 2 Ru at 2.23 Å and 4 Lu (2 at 2.68 and 2 at 2.73 Å)"}, "lowest_mixture_of_other_formulas": [{"formula": "Lu2RuB6", "space_group": "Pbam", "share_of_atoms": 0.75, "formation_energy_eV_per_atom": -0.795, "structure_is_from": "the Materials Project"}, {"formula": "RuB2", "space_group": "Pmmn", "share_of_atoms": 0.25, "formation_energy_eV_per_atom": -0.312, "structure_is_from": "the Materials Project"}], "energy_above_that_mixture_meV_per_atom": -22}, "structure": {"cell": {"a": 5.894, "b": 11.392, "c": 3.5}, "sites": [["Lu", "4g", 0.1292, 0.1499, 0], ["Ru", "4g", 0.1412, 0.4069, 0], ["B", "4h", 0.0234, 0.6928, 0.5], ["B", "4h", 0.1131, 0.5475, 0.5], ["B", "4h", 0.1349, 0.9703, 0.5], ["B", "4h", 0.2085, 0.814, 0.5]], "relaxed_in": "r²SCAN", "before_relaxation": {"source": "a calculated one from the Materials Project", "space_group": "Pbam", "cell": {"a": 5.91, "b": 11.418, "c": 3.52}, "sites": [["Lu", "4g", 0.1297, 0.1495, 0], ["Ru", "4g", 0.1418, 0.4065, 0], ["B", "4h", 0.0228, 0.6928, 0.5], ["B", "4h", 0.113, 0.5475, 0.5], ["B", "4h", 0.1348, 0.9699, 0.5], ["B", "4h", 0.2087, 0.8136, 0.5]]}}, "notes_on_the_results": {"notes": ["The relaxed crystal is itself among the listed phases, one from the Materials Project, and the Materials Project or the COD lists a sample in its space group.", "No lower state came from starting with parallel spins."]}, "run_times": {"relaxation_and_ground_state": ["The learned potential PET-MAD, first guess at the structure, which DFT may not use (24 atoms): 14 s on 4 vCPUs (AMD EPYC).", "r²SCAN single point, 2 runs (24 atoms): 18 s (150 k-points, light settings) and 22 s (48 k-points, spin-polarised) on 4 vCPUs (AMD EPYC).", "r²SCAN single point, 3 runs (24 atoms): from 14 s (150 k-points, spin-polarised, light settings) to 20 s (360 k-points) on 16 vCPUs (AMD EPYC), summing to 48 s.", "r²SCAN relaxation (24 atoms, 160 k-points, 6 steps): 19 s on 16 vCPUs (AMD EPYC).", "r²SCAN single point with band energies (24 atoms, 210 k-points, bands at 179 k-points): 56 s on 16 vCPUs (AMD EPYC).", "Together these used 36 vCPU-minutes."]}}